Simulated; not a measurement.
{"material": "amorphous Al₀.₇Mg₀.₃O₁.₃₅ on GaN", "family": "amorphous insulators on GaN and silicon carbide", "design": {"channel": "GaN", "host": "Al", "guest": "Mg", "share": 0.3, "nitrogen": 0}, "what": "one cell of amorphous Al₀.₇Mg₀.₃O₁.₃₅", "formula": "Al38Mg16O73", "method": "Quenched from the melt with the learned potential PET-MAD, which also gave the vibrations, and relaxed with its cell in r²SCAN (our DFT code). The gap with vibrations is from one snapshot, so its difference from the gap at rest is noisy. A gap is at Γ. It passes over one filled level for every 20 anions, and up to as many empty ones that are spread over fewer than ten atoms. Our DFT code is version 0.2.0, and VASP is version 6.6.1, in our patched build r10. PET-MAD gives forces in two ways, as the gradient of its energy and by a quicker direct prediction, which needn't agree with it. This cell was quenched with the gradient, and the glasses in the method's own check against measurements with the direct forces. The optical permittivity is from r²SCAN in VASP.", "check_against_measurements": {"summary": "Barriers for holes were compared with 18 photoemission values from three groups, mostly of simple oxides on GaN. A change of insulator within one group's values was 0.63 eV off, against 1.03 eV for predicting no change, but among the metal oxides alone it was hardly better than predicting no change. Barriers for electrons failed the same check (1.6 eV off, no better than no change), and oxynitrides, the interface's own dipole and the other properties are unchecked.", "properties": {"barrier for holes": {"bar": "missed, with an error in a change of 0.63 eV, where 0.5 was allowed and predicting no change gives 1.03", "least_change_taken_as_resolved": "0.65 eV"}}, "failed": {"barrier for electrons": "an error in a change of 1.63 eV, against a bar of 0.50 and 1.60 for predicting no change"}}, "known_limit": "Against 12 measured cases on GaN and SiC, ten of this method's conduction edges were within about 0.8 eV, as often high as low. MgO's was about 3 eV too low, and that of an oxide of Al and Ti 1.5 eV too high. So a change in the barrier for electrons between insulators was no better than predicting none.", "caveats": ["By our own rule, a cell is partly crystallised if its cations' strongest Bragg peak is over half a perfect crystal's. Glassy ones have 0.15 to 0.4 of it, and some lie between.", "The hybrid's gaps of these glasses can miss those of real films by about 2 eV either way. Silica's is 9.9 eV against a measured 8.9 (Afanas'ev and Stesmans, 2000), and MgO's barriers on GaN are 2.3 eV for holes and 0.1 for electrons, against a measured 1.2 and 2.8 (Supardan and colleagues, 2019)."], "quench_ps": 14.4, "partly_crystallised": false, "density_g_cm3": 2.782, "optical_permittivity_zz": 2.599, "gap_ev": {"r2scan": 4.175, "hse06": 5.242, "dielectric_dependent_pbe0": 7.315, "dielectric_dependent_pbe0_with_vibrations": 6.883}, "cations": {"Al": {"anions_around": 4.184, "median_bond_angstrom": 1.777}, "Mg": {"anions_around": 4.438, "median_bond_angstrom": 2.018}}, "largest_force_left_ev_angstrom": 0.031, "structure_from_learned_potential": {"lattice_angstrom": [[11.546, 0.0, 0.0], [0.0, 11.546, 0.0], [0.0, 0.0, 11.546]], "sites_fractional": [["Al", 0.394, 0.6921, 0.1746], ["O", 0.473, 0.5791, 0.2357], ["O", 0.4293, 0.3468, 0.38], ["Mg", 0.4186, 0.2637, 0.2344], ["Al", 0.6232, 0.9645, 0.9141], ["Al", 0.9603, 0.5051, 0.4896], ["O", 0.7018, 0.0872, 0.8951], ["Al", 0.3777, 0.916, 0.3342], ["O", 0.0963, 0.1522, 0.4141], ["O", 0.2681, 0.8669, 0.0527], ["O", 0.1407, 0.9719, 0.2362], ["O", 0.1567, 0.966, 0.6396], ["Al", 0.8135, 0.3592, 0.9506], ["O", 0.8825, 0.6349, 0.4724], ["Al", 0.3051, 0.468, 0.1235], ["O", 0.4177, 0.9996, 0.2124], ["Al", 0.0195, 0.8244, 0.9428], ["O", 0.2005, 0.3402, 0.4915], ["O", 0.3309, 0.6123, 0.4307], ["O", 0.2111, 0.7925, 0.476], ["O", 0.6715, 0.3818, 0.8965], ["Al", 0.3142, 0.1804, 0.7889], ["Mg", 0.2441, 0.4683, 0.8766], ["O", 0.0412, 0.8141, 0.093], ["O", 0.2069, 0.3835, 0.0437], ["O", 0.0728, 0.3291, 0.2608], ["O", 0.6941, 0.4941, 0.5971], ["O", 0.049, 0.9753, 0.9305], ["Mg", 0.0457, 0.3938, 0.7325], ["Al", 0.1361, 0.2145, 0.5513], ["O", 0.7257, 0.9412, 0.4886], ["O", 0.6509, 0.9375, 0.2487], ["Mg", 0.0196, 0.9972, 0.1171], ["Al", 0.4135, 0.5028, 0.3633], ["Al", 0.7702, 0.7189, 0.8266], ["O", 0.856, 0.0059, 0.0799], ["Al", 0.2897, 0.0068, 0.5768], ["Al", 0.407, 0.9187, 0.0774], ["O", 0.4606, 0.2292, 0.8334], ["O", 0.8392, 0.7802, 0.2489], ["Al", 0.6295, 0.5264, 0.8761], ["O", 0.6842, 0.8375, 0.9778], ["O", 0.8444, 0.0653, 0.638], ["Al", 0.1907, 0.6635, 0.3938], ["Al", 0.8287, 0.4377, 0.1856], ["Al", 0.8673, 0.0062, 0.4945], ["O", 0.3432, 0.0225, 0.807], ["O", 0.3115, 0.6126, 0.067], ["Al", 0.6875, 0.2826, 0.2756], ["O", 0.8752, 0.1319, 0.4079], ["Al", 0.8078, 0.6708, 0.3472], ["O", 0.7812, 0.5596, 0.8124], ["Al", 0.1007, 0.8487, 0.5624], ["O", 0.2884, 0.6264, 0.7938], ["O", 0.2978, 0.0191, 0.4179], ["O", 0.9198, 0.1537, 0.8674], ["O", 0.677, 0.7139, 0.4157], ["Mg", 0.3596, 0.2953, 0.5238], ["O", 0.0622, 0.1674, 0.0722], ["Al", 0.4379, 0.9134, 0.7624], ["O", 0.9639, 0.8874, 0.508], ["Al", 0.6185, 0.62, 0.529], ["O", 0.1758, 0.1535, 0.8446], ["O", 0.4357, 0.8008, 0.8757], ["O", 0.0906, 0.5338, 0.8301], ["Al", 0.5534, 0.4906, 0.1369], ["Al", 0.1513, 0.2722, 0.1381], ["O", 0.871, 0.5596, 0.2605], ["Al", 0.6402, 0.8662, 0.3887], ["Al", 0.0578, 0.129, 0.9259], ["O", 0.6706, 0.298, 0.4265], ["O", 0.9053, 0.7268, 0.9099], ["Mg", 0.9354, 0.5483, 0.9024], ["O", 0.492, 0.3422, 0.6146], ["O", 0.4858, 0.7847, 0.0967], ["O", 0.6169, 0.6812, 0.8375], ["O", 0.2907, 0.3464, 0.7658], ["O", 0.4909, 0.4933, 0.8151], ["O", 0.0648, 0.7247, 0.6477], ["O", 0.7892, 0.7982, 0.7026], ["O", 0.2589, 0.1953, 0.223], ["O", 0.1251, 0.7046, 0.2621], ["O", 0.5798, 0.1875, 0.2179], ["Mg", 0.6061, 0.2276, 0.9217], ["Al", 0.8107, 0.4448, 0.7019], ["O", 0.2816, 0.1601, 0.6119], ["Mg", 0.766, 0.8766, 0.1364], ["Al", 0.1581, 0.412, 0.3633], ["Mg", 0.8084, 0.2551, 0.5085], ["O", 0.385, 0.8973, 0.6215], ["O", 0.7711, 0.2433, 0.0354], ["O", 0.9086, 0.382, 0.8345], ["Mg", 0.9016, 0.7458, 0.594], ["Mg", 0.2872, 0.7353, 0.939], ["O", 0.9398, 0.3579, 0.4505], ["O", 0.3189, 0.7965, 0.2575], ["O", 0.4396, 0.3904, 0.1133], ["O", 0.1424, 0.7861, 0.8592], ["O", 0.584, 0.9449, 0.7692], ["O", 0.9442, 0.4916, 0.6391], ["O", 0.8716, 0.4669, 0.0434], ["Mg", 0.973, 0.6916, 0.1955], ["Mg", 0.4555, 0.6497, 0.7583], ["Al", 0.8211, 0.1134, 0.9825], ["Al", 0.1417, 0.6638, 0.7632], ["O", 0.5153, 0.6893, 0.6105], ["O", 0.0973, 0.5398, 0.4256], ["Mg", 0.3911, 0.7546, 0.5182], ["O", 0.2698, 0.465, 0.2716], ["Al", 0.5639, 0.7355, 0.972], ["O", 0.5469, 0.5185, 0.4417], ["Al", 0.5942, 0.3944, 0.5151], ["Al", 0.8952, 0.1861, 0.717], ["Al", 0.4465, 0.3625, 0.7575], ["Al", 0.1966, 0.0875, 0.3176], ["O", 0.7924, 0.2922, 0.6699], ["O", 0.0324, 0.2361, 0.6593], ["O", 0.5927, 0.584, 0.023], ["O", 0.5271, 0.0097, 0.0301], ["O", 0.4895, 0.8571, 0.4108], ["Al", 0.564, 0.0419, 0.185], ["O", 0.6716, 0.4202, 0.1995], ["Mg", 0.7158, 0.9446, 0.6622], ["O", 0.8413, 0.2967, 0.2514], ["Al", 0.9621, 0.2478, 0.3446], ["Al", 0.1764, 0.8297, 0.182], ["Mg", 0.1795, 0.967, 0.8118]]}, "structure_after_r2scan": {"lattice_angstrom": [[11.843, -0.138, 0.064], [-0.138, 11.394, 0.167], [0.064, 0.167, 11.425]], "sites_fractional": [["Al", 0.3936, 0.6972, 0.1753], ["O", 0.4688, 0.5823, 0.2379], ["O", 0.424, 0.3441, 0.3818], ["Mg", 0.4117, 0.2575, 0.2385], ["Al", 0.6332, 0.962, 0.9014], ["Al", 0.9548, 0.5097, 0.4869], ["O", 0.7209, 0.0791, 0.8705], ["Al", 0.3896, 0.9214, 0.3257], ["O", 0.1149, 0.1168, 0.4482], ["O", 0.2752, 0.8686, 0.0503], ["O", 0.1416, 0.9696, 0.2394], ["O", 0.164, 0.958, 0.6474], ["Al", 0.8024, 0.3607, 0.9494], ["O", 0.8879, 0.6451, 0.469], ["Al", 0.2998, 0.4678, 0.127], ["O", 0.4253, 0.0041, 0.197], ["Al", 0.021, 0.8216, 0.9456], ["O", 0.1998, 0.3331, 0.4978], ["O", 0.3287, 0.6091, 0.4356], ["O", 0.2085, 0.7889, 0.4815], ["O", 0.6686, 0.3809, 0.8849], ["Al", 0.3224, 0.1733, 0.7937], ["Mg", 0.2396, 0.4576, 0.8729], ["O", 0.0477, 0.8152, 0.0961], ["O", 0.2035, 0.3831, 0.0468], ["O", 0.0693, 0.3212, 0.2675], ["O", 0.6899, 0.4969, 0.5983], ["O", 0.0502, 0.9725, 0.9265], ["Mg", 0.0319, 0.4, 0.7297], ["Al", 0.1419, 0.2039, 0.5666], ["O", 0.7343, 0.946, 0.4808], ["O", 0.6534, 0.9409, 0.2405], ["Mg", 0.0174, 0.9931, 0.1246], ["Al", 0.4106, 0.5016, 0.3675], ["Al", 0.7683, 0.7272, 0.8343], ["O", 0.8605, 0.0032, 0.0738], ["Al", 0.2894, 0.0034, 0.5721], ["Al", 0.4136, 0.9242, 0.0613], ["O", 0.4665, 0.2217, 0.8371], ["O", 0.8472, 0.7941, 0.2518], ["Al", 0.6274, 0.5284, 0.8706], ["O", 0.6882, 0.8323, 0.9688], ["O", 0.847, 0.0786, 0.623], ["Al", 0.1923, 0.6603, 0.3984], ["Al", 0.8082, 0.4545, 0.1826], ["Al", 0.8778, 0.0077, 0.4858], ["O", 0.35, 0.0141, 0.8225], ["O", 0.312, 0.6156, 0.0718], ["Al", 0.6756, 0.2882, 0.2785], ["O", 0.8846, 0.1354, 0.3933], ["Al", 0.8075, 0.6812, 0.3493], ["O", 0.7787, 0.5666, 0.8117], ["Al", 0.1006, 0.8477, 0.5658], ["O", 0.2859, 0.624, 0.7941], ["O", 0.3118, 0.0169, 0.4132], ["O", 0.9303, 0.1555, 0.866], ["O", 0.6774, 0.7175, 0.4145], ["Mg", 0.3581, 0.296, 0.532], ["O", 0.0618, 0.1645, 0.073], ["Al", 0.4401, 0.9135, 0.7609], ["O", 0.9677, 0.8894, 0.5128], ["Al", 0.6125, 0.6208, 0.5276], ["O", 0.1862, 0.1476, 0.8513], ["O", 0.438, 0.7954, 0.8742], ["O", 0.0885, 0.5271, 0.831], ["Al", 0.5412, 0.4923, 0.1383], ["Al", 0.1489, 0.2667, 0.1428], ["O", 0.8616, 0.5697, 0.2588], ["Al", 0.6435, 0.8723, 0.3856], ["Al", 0.0634, 0.1268, 0.925], ["O", 0.6689, 0.2941, 0.4319], ["O", 0.9047, 0.728, 0.9148], ["Mg", 0.9305, 0.5513, 0.8993], ["O", 0.4941, 0.3365, 0.6181], ["O", 0.4879, 0.7888, 0.0922], ["O", 0.6162, 0.684, 0.8313], ["O", 0.3017, 0.3404, 0.7685], ["O", 0.491, 0.4935, 0.8151], ["O", 0.0613, 0.7224, 0.6554], ["O", 0.7951, 0.8102, 0.7086], ["O", 0.2523, 0.1937, 0.2301], ["O", 0.131, 0.7029, 0.2643], ["O", 0.5754, 0.1899, 0.2205], ["Mg", 0.616, 0.2157, 0.9061], ["Al", 0.8035, 0.4472, 0.7036], ["O", 0.2888, 0.1539, 0.6221], ["Mg", 0.7668, 0.8761, 0.1326], ["Al", 0.1559, 0.4061, 0.37], ["Mg", 0.8039, 0.2411, 0.5126], ["O", 0.3843, 0.8978, 0.6222], ["O", 0.7596, 0.2321, 0.0231], ["O", 0.8998, 0.3856, 0.8355], ["Mg", 0.9024, 0.7441, 0.603], ["Mg", 0.2879, 0.7325, 0.9399], ["O", 0.922, 0.3649, 0.4457], ["O", 0.3231, 0.7998, 0.2603], ["O", 0.4296, 0.3911, 0.1177], ["O", 0.1431, 0.7785, 0.8676], ["O", 0.5835, 0.9467, 0.7596], ["O", 0.9341, 0.4982, 0.6378], ["O", 0.8529, 0.4721, 0.0395], ["Mg", 0.9781, 0.6998, 0.2071], ["Mg", 0.4521, 0.6488, 0.7574], ["Al", 0.8263, 0.1099, 0.9726], ["Al", 0.1428, 0.6617, 0.7669], ["O", 0.5114, 0.6895, 0.6064], ["O", 0.0952, 0.5343, 0.4297], ["Mg", 0.3899, 0.7566, 0.5165], ["O", 0.2644, 0.4629, 0.2761], ["Al", 0.5612, 0.7335, 0.9672], ["O", 0.5435, 0.5161, 0.4434], ["Al", 0.5956, 0.3927, 0.519], ["Al", 0.8969, 0.1893, 0.7175], ["Al", 0.4515, 0.3589, 0.7625], ["Al", 0.1965, 0.0795, 0.329], ["O", 0.7926, 0.2923, 0.672], ["O", 0.034, 0.2404, 0.6649], ["O", 0.5877, 0.5824, 0.02], ["O", 0.5424, 0.0142, 0.0169], ["O", 0.4962, 0.8633, 0.4071], ["Al", 0.5699, 0.0463, 0.1742], ["O", 0.6579, 0.4283, 0.2031], ["Mg", 0.7207, 0.9521, 0.657], ["O", 0.8241, 0.3088, 0.2412], ["Al", 0.9384, 0.2684, 0.3305], ["Al", 0.1831, 0.832, 0.1822], ["Mg", 0.187, 0.9628, 0.8206]]}, "run_times": ["r²SCAN and HSE06 on the channel's crystal in our DFT code (4 atoms): 11 s on 16 vCPUs (Intel Xeon).", "melt and quench of the insulator on the channel with PET-MAD, 10 runs (311 atoms): 880 to 2,045 s each on 16 vCPUs (AMD EPYC, Intel Xeon).", "r²SCAN relaxation of the stack in our DFT code, 10 runs (401 atoms): 300 to 602 s each on 16 vCPUs (AMD EPYC, Intel Xeon).", "melt, quench and vibrations of the glass with PET-MAD, on its energy's gradient, 6 runs (127 atoms): 3,859 to 5,765 s each on 4 vCPUs (AMD EPYC).", "r²SCAN relaxation of the glass in our DFT code, 6 runs (127 atoms): 131 to 364 s each on 16 vCPUs (AMD EPYC, Intel Xeon).", "levels of the glass in our DFT code, once with HSE06 and twice with dielectric-dependent PBE0, 6 runs (127 atoms): 166 to 451 s each on 16 vCPUs (AMD EPYC, Intel Xeon)."]}